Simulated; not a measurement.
{"formula": "Mg2ScTaO6", "space_group": "R3", "property": "phonon spectrum", "method": {"name": "harmonic phonons by finite displacements in r²SCAN", "program": "The DFT code for the forces and phonopy 4.13 for the interpolation, with our own scripts for the force constants and sums", "known_error": "In our tests of r²SCAN on insulators without moments, the highest optical frequency at Γ, without any longitudinal shift, was typically 1.3% from the measured one (91 crystals) and the entropy at 298 K 1.2% (62), with nine in ten within about 6 and 4%, but one soft polar mode was 30% too low."}, "notes": ["The force constants are from frozen waves at 4 distinct wavevectors, on a superlattice that is at least 10 Å across.", "The LO–TO splitting is from Born charges and ε∞ found by perturbation theory with r²SCAN.", "The optical frequencies at Γ are without the shift of the longitudinal modes.", "The sums over the modes are given whether or not the crystal survives to each temperature, and leave out anharmonicity and thermal expansion.", "An instability between the calculated wavevectors could be missed, as could a weak one to a uniform strain.", "The Debye temperature is that of a Debye spectrum with the same mean frequency, and can lie far from the usual one, which rests on the sound waves.", "The dispersion's lines are in the reciprocal axes of the conventional cell, and run from Γ up to the wave that doubles the primitive cell. A point with * is interpolated, which is least sure for the lowest branches, and can make a real mode imaginary. At ζ = 0 the longitudinal modes have their shift for that direction.", "Wavevectors q are in the reciprocal axes of the conventional cell.", "The values leave out spin–orbit coupling.", "The remaining notes are on the crystal's structure and ground state.", "In a wide-gap oxide of Ti, V, Nb, Ta, Mo or W, the gap in r²SCAN is typically 0 to 15% below the measured edge of absorption, by our tests.", "With spin–orbit coupling a gap in r²SCAN is usually too narrow, so it needn't be nearer the real one than the gap without."], "values": {"has_imaginary_modes": false, "highest_frequency_cm-1": 803, "optical_frequencies_at_gamma_cm-1": [197, 222, 222, 259, 259, 262, 290, 290, 309, 320, 320, 359, 372, 372, 404, 410, 410, 439, 467, 467, 525, 558, 563, 563, 614, 614, 790], "highest_longitudinal_frequency_at_gamma_cm-1": 799, "frequencies_at_zone_boundary_cm-1": {"q = (0, 1/2, 1)": [107, 119, 136, 177, 187, 223, 255, 269, 275, 287, 292, 304, 324, 341, 358, 363, 374, 413, 423, 438, 455, 467, 499, 527, 557, 561, 576, 639, 737, 792], "q = (0, 0, 3/2)": [113, 113, 147, 175, 175, 218, 271, 275, 275, 303, 303, 308, 353, 353, 372, 374, 374, 406, 406, 417, 463, 463, 479, 558, 561, 561, 608, 608, 746, 801], "q = (1/2, 0, 1/2)": [114, 116, 141, 166, 184, 216, 261, 273, 288, 292, 304, 323, 328, 331, 357, 368, 384, 391, 408, 414, 450, 475, 483, 526, 556, 589, 596, 642, 742, 800]}, "dispersion_cm-1": {"(ζ, 0, 0)": {"ζ = 0": [0, 0, 0, 197, 222, 231, 259, 262, 281, 290, 295, 309, 320, 333, 359, 372, 386, 404, 410, 439, 447, 467, 525, 539, 558, 563, 594, 614, 781, 790], "ζ = 3/4*": [97, 114, 136, 189, 192, 213, 265, 266, 282, 290, 300, 321, 334, 337, 354, 373, 386, 394, 413, 435, 454, 469, 498, 529, 550, 573, 597, 626, 748, 796], "ζ = 3/2": [107, 119, 136, 177, 187, 223, 255, 269, 275, 287, 292, 304, 324, 341, 358, 363, 374, 413, 423, 438, 455, 467, 499, 527, 557, 561, 576, 639, 737, 792]}, "(ζ, ζ, 0)": {"ζ = 0": [0, 0, 0, 197, 222, 231, 259, 262, 281, 290, 295, 309, 320, 333, 359, 372, 386, 404, 410, 439, 447, 467, 525, 539, 558, 563, 594, 614, 781, 790], "ζ = 1/3*": [111, 127, 132, 171, 185, 198, 256, 271, 278, 296, 306, 310, 336, 342, 364, 370, 381, 395, 413, 431, 447, 466, 486, 510, 558, 574, 595, 645, 739, 797], "ζ = 1/2": [107, 119, 136, 177, 187, 223, 255, 269, 275, 287, 292, 304, 324, 341, 358, 363, 374, 413, 423, 438, 455, 467, 499, 527, 557, 561, 576, 639, 737, 792]}, "(0, 0, ζ)": {"ζ = 0": [0, 0, 0, 198, 222, 222, 259, 259, 290, 290, 290, 320, 320, 359, 372, 372, 398, 407, 410, 410, 465, 467, 467, 540, 563, 563, 614, 614, 754, 799], "ζ = 3/4*": [73, 74, 118, 194, 202, 202, 266, 274, 276, 294, 312, 317, 335, 342, 368, 379, 381, 407, 409, 419, 463, 468, 472, 549, 557, 566, 607, 617, 750, 800], "ζ = 3/2": [113, 113, 147, 175, 175, 218, 271, 275, 275, 303, 303, 308, 353, 353, 372, 374, 374, 406, 406, 417, 463, 463, 479, 558, 561, 561, 608, 608, 746, 801]}}, "density_of_states": {"bin_width_cm-1": 50, "percent_of_modes": [0, 2, 8, 7, 3, 15, 12, 12, 9, 8, 4, 10, 4, 0, 2, 4, 1]}, "mean_frequency_cm-1": 383, "mean_frequency_by_element_cm-1": {"Mg": 323, "Sc": 291, "Ta": 179, "O": 452}, "debye_temperature_of_the_mean_frequency_K": 735, "widest_gap_cm-1": 92, "branch_groups": [{"branches": 3, "range_cm-1": [0, 147], "kinetic_energy_percent": {"Ta": 73, "O": 13}}, {"branches": 3, "range_cm-1": [166, 232], "kinetic_energy_percent": {"Sc": 38, "Mg": 28, "O": 25}}, {"branches": 22, "range_cm-1": [253, 645], "kinetic_energy_percent": {"O": 68, "Mg": 22}}, {"branches": 1, "range_cm-1": [737, 781], "kinetic_energy_percent": {"O": 90}}, {"branches": 1, "range_cm-1": [790, 803], "kinetic_energy_percent": {"O": 95}}], "zero_point_energy_meV_per_atom": 71.3, "vibrational_free_energy_meV_per_atom": {"50 K": 71, "100 K": 70, "200 K": 64, "298 K": 51, "600 K": -26, "1000 K": -182}, "vibrational_entropy_J_per_K_mol_atoms": {"50 K": 0.6, "100 K": 2.9, "200 K": 9.8, "298 K": 16.3, "600 K": 31.1, "1000 K": 43.2}, "isochoric_heat_capacity_J_per_K_mol_atoms": {"50 K": 1.5, "100 K": 5.9, "200 K": 14.2, "298 K": 18.6, "600 K": 23.0, "1000 K": 24.2}, "isochoric_specific_heat_at_298_K_J_per_g_K": 0.502, "mean_on_site_force_constant_N_per_m": {"Mg": 165, "Sc": 267, "Ta": 532, "O": 219}, "rms_displacement_along_one_axis_at_298_K_Å": {"Mg": 0.073, "Sc": 0.063, "Ta": 0.054, "O": 0.071}, "rms_displacement_along_one_axis_at_0_K_Å": {"Mg": 0.05, "Sc": 0.04, "Ta": 0.027, "O": 0.053}, "rms_displacement_by_axis_at_298_K_Å": {"Mg": {"c": 0.076, "perpendicular to c": 0.071}, "Sc": {"c": 0.064, "perpendicular to c": 0.062}, "Ta": {"c": 0.055, "perpendicular to c": 0.054}, "O": {"c": 0.074, "perpendicular to c": 0.07}}}, "structure": {"cell": {"a": 5.201, "c": 14.052}, "sites": [["Mg", "3a", 0, 0, 0], ["Mg", "3a", 0, 0, 0.499], ["Sc", "3a", 0, 0, 0.7123], ["Ta", "3a", 0, 0, 0.2074], ["O", "9b", 0.0327, 0.3444, 0.2715], ["O", "9b", 0.0408, 0.6709, 0.7756]], "relaxed_in": "r²SCAN", "starting_structure": "a calculated one from the Alexandria database"}, "ground_state": {"method": "r²SCAN", "program": "dft", "energy_above_hull_meV_per_atom": 15, "magnetic_order": "none"}, "notes_on_the_results": {"notes": ["The zone's boundary is listed only where a wave doubles the cell. The softest mode there has 77% of its kinetic energy on Ta and 12% on O. Ta moves furthest."]}, "run_times": {"this_property": ["r²SCAN single point, 93 runs: from 14 s (10 atoms, 128 k-points) to 44 s (20 atoms, 64 k-points) on 4 vCPUs (AMD EPYC), summing to 38 min.", "r²SCAN DFPT permittivity and Born charges with their ground state (10 atoms, 98 k-points, further k-points of its own for the field's response): 8 s on 16 vCPUs (AMD EPYC).", "phonopy, phonon spectrum and thermal properties from given force constants (10 atoms): 5 s on 4 vCPUs (AMD EPYC).", "phonopy, phonon density of states from given force constants (10 atoms): 4 s on 4 vCPUs (AMD EPYC).", "phonopy, phonon dispersion from given force constants (10 atoms): 2 s on 4 vCPUs (AMD EPYC).", "Together these used 2.6 vCPU-hours."]}}